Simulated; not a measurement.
{"formula": "KSnO2", "space_group": "P-1", "property": "relaxed structure and formation energy", "method": {"name": "r²SCAN", "program": "dft", "known_error": "On oxides and halides in our tests, it missed measured formation enthalpies by 0.07 eV per atom and volumes by 1% on average. Its competing phases and elements may have used any of our builds. Put on one zero, their energies agreed within 0.13 meV per atom in nine of ten, but about one magnetic run in fifty ended in another state."}, "notes": ["A learned potential took the relaxation's first steps, and DFT finished it. No distortion of lower symmetry was looked for, except any that an order of spins or orbitals brings, so the crystal may be unstable against one.", "The values with spin–orbit coupling rest on a further run, with no atom moved. All the others leave it out.", "The hull is built from a list of measured and predicted phases of these elements, in the same method. Most of those were relaxed by a learned potential and then loosely by DFT, which in a few left the potential's cell as it was.", "A label such as K1 counts that element's sites, in the structure's order.", "The formation energy is relative to bcc K, grey Sn and O₂ molecules.", "Our list of phases has no other structure of this formula, so none was compared.", "The relaxed crystal is itself among the listed phases, one from the Materials Project.", "The gap in r²SCAN is typically 20 to 30% too narrow, by our tests."], "structure": {"cell": {"a": 6.613, "b": 6.667, "c": 7.408, "alpha": 96.63, "beta": 115.55, "gamma": 101.63}, "sites": [["K", "2i", 0.2273, 0.0191, 0.2356], ["K", "2i", 0.258, 0.554, 0.5145], ["Sn", "2i", 0.2385, 0.509, 0.0006], ["Sn", "2i", 0.2935, 0.1105, 0.7617], ["O", "2i", 0.0169, 0.3309, 0.0911], ["O", "2i", 0.0887, 0.3106, 0.7173], ["O", "2i", 0.4533, 0.7073, 0.2888], ["O", "2i", 0.4806, 0.3092, 0.0585]], "relaxed_in": "r²SCAN", "before_relaxation": {"source": "a calculated one from the Materials Project", "space_group": "P-1", "cell": {"a": 6.624, "b": 6.64, "c": 7.422, "alpha": 96.29, "beta": 115.88, "gamma": 102.41}, "sites": [["K", "2i", 0.2357, 0.0224, 0.2374], ["K", "2i", 0.2558, 0.5471, 0.5107], ["Sn", "2i", 0.2389, 0.5095, 0.0005], ["Sn", "2i", 0.286, 0.1053, 0.7604], ["O", "2i", 0.0154, 0.3293, 0.0911], ["O", "2i", 0.0837, 0.3075, 0.7168], ["O", "2i", 0.4586, 0.7097, 0.2905], ["O", "2i", 0.4794, 0.308, 0.059]]}}, "values": {"formation_energy_eV_per_atom": -1.711, "energy_above_hull_meV_per_atom": 26, "cohesive_energy_eV_per_atom": 4.16, "band_gap_eV": 2.98, "gap_is_direct": false, "least_direct_gap_eV": 3.23, "density_g_per_cm3": 4.49, "volume_Å3_per_atom": 17.56, "magnetic_order": "none", "formation_energy_with_spin_orbit_eV_per_atom": -1.706, "band_gap_with_spin_orbit_eV": 2.99, "least_direct_gap_with_spin_orbit_eV": 3.23, "dimensions_of_bonding": 3, "is_polar": false, "nearest_neighbours_Å": {"Sn–O": 2.04, "K–O": 2.61}, "neighbours": {"K1": "6 O at 2.77 to 3.28 Å", "K2": "6 O at 2.61 to 2.89 Å", "Sn1": "6 O at 2.04 to 2.24 Å [SnO₆ octahedron, angles 77 to 104°]", "Sn2": "3 O (1 at 2.04, 1 at 2.06 and 1 at 2.11 Å) [SnO₃ trigonal pyramid]", "O1 and O2": "2 Sn at 2.04 to 2.09 Å (97 to 103° apart) and 3 K at 2.61 to 2.88 Å", "O3": "2 Sn at 2.06 and 2.07 Å (101° apart) and 4 K (3 at 2.69 to 2.89 and 1 at 3.28 Å)", "O4": "3 Sn (1 at 2.11, 1 at 2.22 and 1 at 2.24 Å) and 2 K at 2.79 and 3.07 Å"}, "shortest_distances_of_other_pairs_Å": {"Sn–Sn": 3.13, "K–K": 3.25, "K–Sn": 3.39}, "lowest_mixture_of_other_formulas": [{"formula": "K2Sn2O3", "space_group": "I2_13", "share_of_atoms": 0.438, "formation_energy_eV_per_atom": -1.591, "structure_is_from": "the Materials Project"}, {"formula": "K2Sn3O7", "space_group": "Pnma", "share_of_atoms": 0.375, "formation_energy_eV_per_atom": -1.886, "structure_is_from": "the Materials Project"}, {"formula": "K2SnO3", "space_group": "Pnma", "share_of_atoms": 0.188, "formation_energy_eV_per_atom": -1.781, "structure_is_from": "the Materials Project"}], "energy_above_that_mixture_meV_per_atom": 26}, "notes_on_the_results": {"notes": ["Through its 6 O, Sn1 shares edges with 4 Sn. Through its 3 O, Sn2 shares edges with 2 Sn. That count leaves out K.", "No moments survive from a start with parallel spins.", "The band gap is indirect, from the zone-boundary point k = (0, 0.5, −0.5) to the zone-boundary point k = (0, 0.5, 0). The least direct gap lies at a point near k = (0.03, −0.5, 0.1). Here k is in the reciprocal axes of the conventional cell."]}, "run_times": {"relaxation_and_ground_state": ["The learned potential PET-MAD, first guess at the structure, which DFT may not use (16 atoms): 14 s on 4 vCPUs (AMD EPYC).", "r²SCAN single point, 3 runs (16 atoms): from 10 s (3×3×3 k-mesh) to 21 s (36 k-points, spin-polarised) on 4 vCPUs (Intel Xeon 6975P-C), summing to 51 s.", "r²SCAN relaxation (16 atoms, 36 k-points, 6 steps): 22 s on 4 vCPUs (Intel Xeon 6975P-C).", "r²SCAN single point with band energies, 3 runs (16 atoms, 36 k-points): from 16 s (bands at 17 k-points) to 27 s (bands at 147 k-points) on 4 vCPUs, summing to 62 s.", "r²SCAN+SOC single point with band energies (16 atoms, 3×3×3 k-mesh, bands at 13 k-points): 30 s on 4 vCPUs (Intel Xeon 6975P-C).", "Together these used 12 vCPU-minutes."]}}